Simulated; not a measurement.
{"formula": "CaSe", "space_group": "Fm-3m", "property": "point defect", "of": {"defect": "N on Se's site"}, "method": {"name": "HSE06 supercell at one k-point, with the atoms held where r²SCAN+rVV10 left them after a search in PBEsol, and corrected for its size", "program": "VASP 6.6.1, with our DFT code for the band gap and the permittivities, and pydefect 0.10.1 for the correction"}, "notes": ["Charges from +3 to −1 were calculated, in a supercell of 54 atoms whose images lie 12.5 Å apart. There, at one mean-value k-point, away from Γ, VASP relaxed 19 defect structures with PBEsol, and then, with r²SCAN+rVV10, the best at each charge that the defect held. A relaxation stops, often at its first step in the second functional, once it is predicted to gain under 4 meV more in the first or 8 meV in the second, and that gain is counted. One that runs out of steps may have up to 50 meV left. The size correction (after Kumagai and Oba) uses a static permittivity of 10.8.", "The remaining notes are on the crystal's structure and ground state.", "The gap in r²SCAN+rVV10 is typically 20 to 30% too narrow, by our tests."], "caution": "Some of these results are doubtful; see the notes after them.", "structure": {"cell": {"a": 5.908}, "sites": [["Ca", "4a", 0, 0, 0], ["Se", "4b", 0.5, 0.5, 0.5]], "relaxed_in": "r²SCAN+rVV10", "starting_structure": "a measured one from the Crystallography Open Database"}, "values": {"host_band_gap_eV": 2.97, "stable_charges": null, "transition_levels": [{"charges": "+2/0", "above_valence_band_eV": null, "below_conduction_band_eV": null}, {"charges": "0/-1", "above_valence_band_eV": 0.95, "below_conduction_band_eV": 2.02}]}, "ground_state": {"method": "r²SCAN+rVV10", "program": "our DFT code", "energy_above_hull_meV_per_atom": 0, "magnetic_order": "none"}, "notes_on_the_results": {"notes": ["VASP then ran HSE06 on four of the defect's structures and on the perfect cell, with the atoms held. Those are the states that were stable in r²SCAN or might become so, and the hybrid hasn't tested any other charge. The valence-band top is the perfect cell's highest level, moved by r²SCAN's step from its k-point to the true top, and the gap of 3.0 eV is HSE06's by our DFT code.", "The study in r²SCAN has these doubts. The closed shell at a charge of +1 came out unstable beside a stable open one, from whose structure it wasn't started. So a lower form or spin of it may have been missed, and its energy and levels aren't settled. The hybrid ran only on its structures, so a level beside a charge of +1 isn't settled here either.", "As the Fermi level rises through the gap, the defect's charge seems to go from +2 to 0, then −1. (+2/0) isn't settled, and came out 0.44 eV above the valence-band top and 2.52 eV below the conduction-band bottom. It takes more than one electron at once (negative U), and there the charge +1 lies 0.50 eV higher. (0/−1) lies 0.95 eV above the valence-band top and 2.02 eV below the conduction-band bottom.", "Counting from the valence-band top, the study from r²SCAN+rVV10's energies, in the same gap, has (+2/0) at 0.24 eV; (0/−1) at 0.85 eV. Not all of that study's levels are settled.", "At a charge of −1, it has 6 Ca at 2.58 Å, where Se had 6 Ca at 2.95 Å. At a charge of 0, with one unpaired electron and 88% of the atoms' spin on one N, it has 6 Ca at 2.71 to 3.05 Å, where Se had 6 Ca at 2.95 Å. At a charge of +2, with one unpaired electron and 81% of the atoms' spin on one N, it has 1 Se at 1.86 Å and 2 Ca at 2.32 Å, where Se had 6 Ca at 2.95 Å (of which 4 Ca are now 3.67 to 4.99 Å away), and lies 2.2 Å off the site.", "At a charge of +2 it has moved so far that it is really an interstitial beside a vacancy. Only the nearest neighbours are listed, so longer bonds may be left out.", "HSE06 often makes so wide a gap too narrow, by a few tenths of an eV or, in the widest, by over 2 eV, so levels may lie further from one edge or both than is given, and one just inside the true gap may be missed."], "on_the_method": {"known_error": "Only two deep acceptors' levels were checked, which were 0.06 and 0.13 eV deeper than measured."}}, "run_times": {"this_property": ["Our DFT code, r²SCAN single point, 2 runs (2 atoms): 4 s (6×6×6 k-mesh) and 4 s (9×9×9 k-mesh) on 4 vCPUs (AMD EPYC).", "Our DFT code, r²SCAN single point with band energies, 2 runs (2 atoms, 6×6×6 k-mesh): 4 s (bands at 46 k-points) and 4 s (bands at 6 k-points) on 4 vCPUs (AMD EPYC).", "Our DFT code, HSE06 single point (2 atoms, 6×6×6 k-mesh): 4 s on 16 vCPUs (AMD EPYC).", "Our DFT code, r²SCAN single point with band energies (2 atoms, 7×7×7 k-mesh, bands at 4 k-points): 4 s on 4 vCPUs (AMD EPYC).", "Our DFT code, r²SCAN DFPT Γ-point phonons, permittivity and Born charges with their ground state (2 atoms, 6×6×6 k-mesh, further k-points of its own for the field's response): 11 s on 4 vCPUs (AMD EPYC).", "pydefect, finite-size charge corrections, 24 runs: 2 to 4 s each on 4 vCPUs, summing to 59 s.", "Its runs, timed or not, include those on the perfect crystal, and the semilocal search for the defect's structures."]}}